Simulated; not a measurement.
{"property": "adsorption energy", "adsorbate": "SOCl2", "adsorbate_name": "thionyl chloride", "adsorbate_formula": "Cl2OS", "surface": "bare CoSi₂(111), ending in a Si–Co–Si trilayer", "series": ["Adsorption of chlorinating gases on bare CoSi₂(111), ending in a Si–Co–Si trilayer, changing the gas", "Adsorption of compounds of S on bare CoSi₂(111), ending in a Si–Co–Si trilayer, changing the ligands", "Adsorption of SOCl2 on bare silicides and aluminides, changing the compound"], "definition": "The energy of the slab with one adsorbate, less those of the relaxed clean slab and the free adsorbate, so that a negative one means binding. It has no zero-point, thermal or spin–orbit term.", "method": "Plane-wave PAW DFT, with a dipole correction and Gaussian smearing of 0.2 eV, extrapolated to none. r²SCAN+rVV10 relaxed the slabs at a cutoff of 570 eV with a shifted 3×3 mesh. rev-vdW-DF2 and vdW-DF2 each relaxed the lowest structure and its references again, with no search of its own (so a looser form may be lower in it) and with the slab scaled to its own lattice, at 510 eV (570 for vdW-DF2). The free adsorbate is in a box, at Γ with 0.01 eV of smearing. The DFT code's cutoffs are the middle of a smooth edge, and its single points have its search for lower electronic states. The slab's runs have no spin.", "slab": "The slab was cut from the bulk crystal, with 3 Si–Co–Si trilayers. The lowest is held at the bulk's places. Its cell has 54 Si and 27 Co, and one adsorbate on one side, which is 0.91 per nm².", "search": "The learned potential PET-MAD with D3 and another learned potential proposed poses from 208 starts and 48 further moves. DFT took a few steps in 13 trials, and went on to relax 5. The search was for the whole molecule, and didn't look for its reactions, whose products may lie much lower. Starts were put in contact, so a barrier may lie between the gas and a structure here.", "known_errors": "This sort of face wasn't checked against measurements. On others r²SCAN+rVV10 mostly bound small adsorbates too strongly, with mean errors of 23% for atoms, radicals and CO on bare metals, 31% for other molecules there and 41% on bare conducting compounds. Against the RPA on its own structures, on Cu, Ru, Mo and TiN, r²SCAN+rVV10 bound molecules more strongly by 0.42 eV on average (44%, in 38 cases), and atoms and radicals by 0.45 eV (12%, in 17). rev-vdW-DF2 did so by 21% and 13%. In 70 random cases, two searches that were at least as thorough as this one differed by over 0.05 eV in five (by up to 1.2 eV, or about 50%), and in a sixth only one of them found a minimum with the molecule whole. So a lower structure is missed in a few per cent or more. In 25 cases, 1.3 to 2 times the area moved the energy by 0.02 eV on average (1%), and 0.19 at most. On ten metallic faces two more held layers moved CO's and O's energies by 0.06 eV on average (2%), and by 0.13 at most.", "adsorption_energy_eV": {"r²SCAN+rVV10": -0.83, "rev-vdW-DF2": -0.64, "vdW-DF2": null}, "why_null": {"vdW-DF2": "It didn't keep this form in that functional. It is split into OS (bonded to the surface's Co and Si) and 2 × Cl (bonded to the surface's Si). Within the adsorbate 2 S–Cl bonds opened."}, "agreement": "The 2 functionals agree on the sign. They span 0.19 eV, or 23% of r²SCAN+rVV10's value.", "lower_product_from_another_start": {"about": "So in r²SCAN+rVV10 the whole adsorbate is at best metastable. The barrier to this wasn't calculated and may be high, and other products may lie lower.", "binding": "It is split into OS (bonded to the surface's Co and Si) and 2 × Cl (bonded to the surface's Co and Si). Within the adsorbate 2 S–Cl bonds opened.", "energy_from_the_same_zero_eV": {"r²SCAN+rVV10": -5.22, "rev-vdW-DF2": -4.54, "vdW-DF2": -3.84}}, "log10_of_the_desorption_rate_per_s": {"about": "Only an estimate, which takes the binding energy for the barrier. Its prefactor of 1e16 per second is assumed, and could be off by two or three powers of ten. Each 0.1 eV of error in the energy is about another, and r²SCAN+rVV10 mostly binds too strongly, so the true rate is probably higher, and may lie outside the range. A reaction may come first.", "150 °C": {"r²SCAN+rVV10": 6, "range_over_the_functionals": [6, 8]}, "300 °C": {"r²SCAN+rVV10": 9, "range_over_the_functionals": [9, 10]}}, "in_r²SCAN+rVV10": {"geometry": {"about": "A bond here is a distance within 0.4 Å of the sum of two covalent radii, or 0.3 Å with H.", "binding": "Its S is bonded to 1 Co of the surface.", "bonds_to_the_surface": {"adsorbate S (which had bonds to 2 Cl and 1 O) to surface Co": {"ang": [2.08], "bond_index_ICOBI": [0.44]}}, "height_of_its_lowest_S_over_the_outermost_Si_ang": 1.88, "its_most_changed_bonds_free_and_adsorbed_ang": {"S–Cl": [[2.093, 2.128], [2.094, 2.128]], "S–O": [[1.437, 1.444]]}, "angles_free_and_adsorbed_deg": {"at its bonded S": [[98.1, 107.7, 107.8], [94.4, 103.7, 103.7]]}, "largest_move_in_the_slab_but_for_H_ang": {"Co": 0.45}, "shortest_distance_to_its_periodic_images_ang": 8.14}, "parts_of_the_energy_eV": {"straining_the_slab": 0.5, "straining_the_adsorbate": 0.09, "joining_the_two_in_those_shapes": -1.42}, "rVV10's_term_within_the_whole_eV": -0.38, "bader_charges_e": {"net_on_the_adsorbate's_atoms": -0.35, "at_its_closest_bonds_before_and_after": {"adsorbate S (which had bonds to 2 Cl and 1 O)": [1.76, 1.46], "surface Co": [-1.02, -0.56]}}, "dipole_of_the_free_adsorbate_debye": 1.26, "work_function_clean_and_covered_eV": [5.33, 5.64], "d_band_centre_of_the_clean_site_from_the_fermi_level_eV": {"Co": -1.28}, "vibrations": {"about": "Harmonic and unscaled. The slab is fixed but for atoms bonded to the adsorbate (unless 6.5 or more times as heavy as their partner), so some modes are partly the slab's. The zero-point change is with all of it fixed. The adsorbed list has only modes with over 12% of their kinetic energy on the adsorbate. Modes against the surface are rough, and those under 100 cm⁻¹ aren't listed.", "free_per_cm": [1265, 490, 441, 338, 281, 184], "adsorbed_per_cm": [1219, 440, 381, 330, 294, 283, 242, 202, 163, 130], "change_of_zero_point_energy_on_adsorption_eV": 0.03}, "other_relaxed_structures": [{"binding": "No atom of it is within bonding distance of the surface, and it has no ordinary hydrogen bond.", "energy_from_the_same_zero_eV": -0.4}], "structure": {"about": "In Å, from the slab's nearest atom, with z along the outward normal.", "cell_ang": [[11.259, 0.0, 0.0], [-5.629, 9.75, 0.0], [0.0, 0.0, 29.0]], "adsorbate": ["S 0.15 0.09 2.07", "O 1.27 0.73 2.73", "Cl -1.55 0.91 3.05", "Cl 0.01 -1.79 3.05"], "nearest_atoms_of_the_slab": ["Co 0.00 0.00 0.00", "Si 1.99 -1.15 0.18", "Si 0.00 2.30 0.18", "Si -1.99 -1.15 0.19", "Si 1.85 1.07 -1.18", "Si 3.76 2.17 0.19", "Si -3.77 2.18 0.18", "Si 0.00 -4.35 0.18", "Si -1.84 1.06 -1.18", "Si 0.00 -2.13 -1.18"]}}, "as_the_other_functionals_relaxed_it": {"rev-vdW-DF2": {"lattice_longer_by_percent": 0.8, "bond_from_its_S_to_Co_ang": 2.1}}, "orbital_levels_from_the_vacuum_eV": {"about": "An empty level within 1.2 eV of the vacuum is left out.", "r²SCAN+rVV10": {"free_adsorbate": {"highest_filled": -7.91, "lowest_empty": -3.48}}}, "runs_below": "They are those on the slab with its adsorbate, and any that ran out of memory. The references' had like inputs, and are left out with their warnings. The first steps were stopped after six on purpose, which the DFT code can call a failure.", "run_times": ["relaxations with a learned potential, and not DFT (85 atoms): 27 s on one shared H100.", "search for poses with the learned potential PET-MAD-S 1.6.0 and D3 (85 atoms): 767 s on 16 vCPUs (Intel Xeon).", "r²SCAN+rVV10 first steps from several poses in the DFT code, 4 runs (85 atoms): 947 to 3,155 s each on 8 vCPUs (Intel Xeon).", "r²SCAN+rVV10 relaxation, 3 runs (85 atoms): 151 to 742 s each on 8 vCPUs (AMD EPYC, Intel Xeon).", "r²SCAN+rVV10 forces at displaced structures, for vibrations, in the DFT code (85 atoms): 2,221 s on 8 vCPUs (AMD EPYC).", "r²SCAN+rVV10 single point, 3 runs (85 atoms): 421 to 778 s each on 8 vCPUs (AMD EPYC, Intel Xeon).", "rev-vdW-DF2 relaxation, 2 runs (85 atoms): 178 to 296 s each on 8 vCPUs (AMD EPYC, Intel Xeon).", "rev-vdW-DF2 single point, 2 runs (85 atoms): 65 to 117 s each on 8 vCPUs (AMD EPYC).", "vdW-DF2 relaxation, 2 runs (85 atoms): 595 to 1,035 s each on 8 vCPUs (AMD EPYC).", "vdW-DF2 single point, 2 runs (85 atoms): 201 to 242 s each on 8 vCPUs (Intel Xeon)."]}